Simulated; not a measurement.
{"formula": "PdPtAgSn", "space_group": "F-43m", "property": "Mössbauer parameters", "of": {"nucleus": "119Sn"}, "method": {"name": "r²SCAN", "program": "dft", "known_error": "In our tests its isomer shifts missed 27 measured ones by 0.12 mm/s on average, and its splittings were typically a quarter off, and too large for tin(II)."}, "notes": ["The parameters are for atoms at rest. Velocities are for the γ ray of 23.87 keV.", "The isomer shift is against CaSnO₃ or SnO₂, from the density at the nucleus by a straight line that is fitted to the measured shifts of 27 sites. How well it ranks similar crystals hasn't been tested.", "The values leave out spin–orbit coupling."], "values": {"sites": {"Sn": {"isomer_shift_mm_per_s": 1.39, "quadrupole_splitting_mm_per_s": 0}}}, "structure": {"cell": {"a": 6.456}, "sites": [["Pd", "4a", 0, 0, 0], ["Pt", "4b", 0.5, 0.5, 0.5], ["Ag", "4c", 0.25, 0.25, 0.25], ["Sn", "4d", 0.75, 0.75, 0.75]], "relaxed_in": "r²SCAN", "starting_structure": "a calculated one from the Alexandria database"}, "ground_state": {"method": "r²SCAN", "program": "dft", "energy_above_hull_meV_per_atom": 62, "magnetic_order": "none"}, "notes_on_the_results": {"notes": ["By Löwdin's projections, Sn's valence shell holds 1.39 s and 2.87 p electrons. These counts move charge from anions to cations, so they compare only between sites with like neighbours, and to about 0.03 electron. In a few test crystals an s electron was worth about +3.6 mm/s of shift, and a p electron −0.4."]}, "run_times": {"this_property": ["r²SCAN single point with electric field gradients, 2 runs (4 atoms): 22 s (18×18×18 k-mesh) and 44 s (25×25×25 k-mesh) on 4 vCPUs (AMD EPYC).", "r²SCAN single point (4 atoms, 15×15×15 k-mesh): 20 s on 4 vCPUs (AMD EPYC).", "Together these used 5.7 vCPU-minutes."]}}